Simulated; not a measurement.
{"formula": "Pd2Pt5B2", "space_group": "P-1", "property": "Bader charges", "method": {"name": "r²SCAN, with Bader's analysis of the density", "program": "our DFT code", "known_error": "In our tests on over 100 crystals, our DFT code's and VASP's mean charges of an element differed by 0.01 e in the median, and by about 0.3 e at most, in perchlorates, where our DFT code's match a calculation with all the electrons."}, "notes": ["Sites are numbered by element in the order of the structure's list, and are given only where an element's atoms differ by 0.05 e or more.", "A Bader charge is not an oxidation state: in a salt it's usually smaller, and in an alloy it also counts how the atoms share the space.", "Our own script averages the atoms' charges, and gives any maximum of the density on a bond between two like atoms of a non-metal or metalloid to those atoms.", "Electrons between the atoms, as in an electride, count as an atom's unless the density has a maximum there.", "The values leave out spin–orbit coupling."], "structure": {"cell": {"a": 4.207, "b": 5.552, "c": 5.576, "alpha": 82, "beta": 83.55, "gamma": 82.94}, "sites": [["Pd", "2i", 0.1699, 0.6965, 0.4141], ["Pt", "1a", 0, 0, 0], ["Pt", "2i", 0.2737, 0.4438, 0.8714], ["Pt", "2i", 0.4061, 0.163, 0.2957], ["B", "2i", 0.3036, 0.1637, 0.6757]], "relaxed_in": "r²SCAN", "starting_structure": "a calculated one from the Alexandria database"}, "values": {"mean_charges_e": {"Pd": 0.08, "Pt": -0.29, "B": 0.65}, "charges_of_unlike_sites_e": {"Pt1": -0.14, "Pt2": -0.35, "Pt3": -0.32}, "mean_basin_volumes_Å3": {"Pd": 14.9, "Pt": 17.3, "B": 5.5}}, "ground_state": {"method": "r²SCAN", "program": "our DFT code", "energy_above_hull_meV_per_atom": 25, "magnetic_order": "none"}, "run_times": {"this_property": ["Our DFT code, r²SCAN single point with Bader charges (9 atoms, 768 k-points): 34 s on 16 vCPUs (AMD EPYC)."]}}